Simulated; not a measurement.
{"formula": "Pt", "space_group": "Fm-3m", "property": "plasma frequency and Fermi velocity", "method": {"name": "r²SCAN", "program": "The DFT code and BoltzTraP2 26.3.1", "known_error": "In our tests on 28 metals, its plasma frequencies missed the measured ones by 13% in the median and were mostly too high, most of all in the magnets Fe and FeSn, at 1.7 and 2.6 times the measured."}, "notes": ["BoltzTraP2 interpolated the bands from 364 irreducible k-points. The sums over the Fermi surface are at 300 K, without spin–orbit coupling. The plasma frequency is Drude's, unscreened. All electrons are taken to have one mean free path λ, which isn't calculated. Correlations that make electrons heavier are left out."], "caution": "The crystal's structure or ground state is in some doubt; see the notes after the results.", "values": {"plasma_frequency_eV": 8.86, "rms_fermi_velocity_1e5_m_per_s": 4.81, "resistivity_times_mean_free_path_1e-16_ohm_m2": 3.6}, "measured": ["Measured: plasma energy 6.6 eV (300 K, infrared Drude fit).", "Measured: plasma energy 5.15 eV (Drude fit by eye to infrared optical constants).", "Measured: plasma energy 5.1 eV."], "structure": {"cell": {"a": 3.94}, "sites": [["Pt", "4a", 0, 0, 0]], "relaxed_in": "r²SCAN", "starting_structure": "a calculated one from the Open Quantum Materials Database"}, "ground_state": {"method": "r²SCAN", "program": "dft", "energy_above_hull_meV_per_atom": 0, "magnetic_order": "none"}, "notes_on_the_results": {"notes": ["On their own k-mesh, these sums have 1.98 states per eV and atom at the Fermi level.", "The remaining notes are on the crystal's structure and ground state.", "The crystal's relaxation began in space group R-3m with 1 atom in the primitive cell, and ended within 0.03 Å of the higher symmetry of space group Fm-3m.", "Learned potentials relaxed some other structures of this formula and put them higher, and DFT didn't calculate them, so one may still be lower."]}, "run_times": {"this_property": ["r²SCAN single point with band energies, 3 runs (1 atom, 14×14×14 k-mesh): from 3 s (bands at 364 k-points) to 5 s (bands at 320 k-points) on 4 vCPUs (AMD EPYC), summing to 12 s.", "BoltzTraP2, band interpolation and Boltzmann transport, 2 runs (1 atom, 4 bands): 9 s (165 irreducible k-points) and 9 s (364 irreducible k-points) on 4 vCPUs (Intel Xeon).", "Together these used 2.0 vCPU-minutes."]}}